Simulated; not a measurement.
{"formula": "Co2Ni7Pt2", "space_group": "C2/m", "property": "magnetic ground state among collinear orders", "method": {"name": "r²SCAN", "program": "dft", "known_error": "On metals of V to Ni other than oxides and halides in our tests, it told rightly whether a magnet has a net moment or is an antiferromagnet in 82 of 96, made strong magnets' net moments 14% too large on average, and gave moments to 13 of 22 that have no magnetic order. Its competing phases and elements may have used any of our builds. Put on one zero, their energies agreed within 0.13 meV per atom in nine of ten, but about one magnetic run in fifty ended in another state."}, "notes": ["The moments are spins alone, and a site's is that within a sphere whose radius is about 0.4 of its atom's shortest bond.", "A label such as Ni1 counts that element's sites, in the structure's order.", "The values with spin–orbit coupling rest on a further run, with no atom moved and the spins started along c. All the others leave it out.", "Moments that are too large can reverse the polarisation's sign, as they do in iron.", "r²SCAN puts the magnetic metals Cr, Fe and Co too low in energy beside many of their compounds, so one that has been made can seem unstable, most of all where that element is among its competing phases.", "In our tests r²SCAN made most magnetic metals' net moments too large, a few by over half. A weak moment can be several times too large, and even a large one may not be real."], "caution": "Some of these results are doubtful; see the notes after them.", "structure": {"cell": {"a": 7.929, "b": 3.604, "c": 9.238, "beta": 105.84}, "sites": [["Co", "4i", 0.3608, 0, 0.5408], ["Ni", "2a", 0, 0, 0], ["Ni", "4i", 0.0895, 0, 0.6278], ["Ni", "4i", 0.1801, 0, 0.2846], ["Ni", "4i", 0.4601, 0, 0.1971], ["Pt", "4i", 0.2722, 0, 0.899]], "relaxed_in": "r²SCAN", "starting_structure": "a calculated one from the Alexandria database"}, "values": {"magnetic_order": "ferromagnetic", "kind_of_order_is_decided_in_this_method": true, "net_moment_μB_per_formula_unit": 9.79, "magnetisation_T": 0.9, "site_moments_μB": {"Co": 2.05, "Ni1": 0.8, "Ni2": 0.84, "Ni3": 0.82, "Ni4": 0.86, "Pt": 0.33}, "spin_polarisation_at_fermi_level_percent": -75, "with_spin_orbit": {"sizes_of_spin_moments_μB": {"Co": 2.05, "Ni": 0.82, "Pt": 0.33}, "net_spin_moment_μB_per_formula_unit": 9.73}, "without_it_on_the_same_k_points": {"sizes_of_spin_moments_μB": {"Co": 2.05, "Ni": 0.84, "Pt": 0.34}, "net_spin_moment_μB_per_formula_unit": 9.85}, "list_of_orders": [{"order": "parallel spins", "energy_meV_per_magnetic_atom": 0}, {"order": "spins opposed in none of the Ni2–Ni2 pairs at 2.40 Å, none of the Co–Ni3 pairs at 2.41 Å, none of the Ni3–Ni4 pairs at 2.48 Å, none of the Co–Co pairs at 2.49 Å and half of the Ni1–Ni3 pairs at 2.63 Å", "energy_meV_per_magnetic_atom": 20}, {"order": "spins opposed in none of the Ni2–Ni2 pairs at 2.40 Å, half of the Co–Ni3 pairs at 2.41 Å, none of the Ni3–Ni4 pairs at 2.48 Å, half of the Co–Co pairs at 2.49 Å and none of the Ni1–Ni3 pairs at 2.63 Å", "energy_meV_per_magnetic_atom": 82}, {"order": "spins opposed in all of the Ni2–Ni2 pairs at 2.40 Å, none of the Co–Ni3 pairs at 2.41 Å, none of the Ni3–Ni4 pairs at 2.48 Å, none of the Co–Co pairs at 2.49 Å and none of the Ni1–Ni3 pairs at 2.63 Å (0.4 to 0.7 μB on Ni)", "energy_meV_per_magnetic_atom": 84}]}, "ground_state": {"method": "r²SCAN", "program": "dft", "energy_above_hull_meV_per_atom": 35}, "notes_on_the_results": {"notes": ["By their coarse meshes of k-points, the list's energies can be several meV off.", "The polarisation is averaged over about 0.1 eV, and is negative since it favours the minority spin.", "This is the lowest state found from 46 collinear starts. The list's distances and energies, per Co or Ni atom, are from rougher runs with fewer k-points, on the structure relaxed from parallel spins. With the two compared states relaxed and with the full k-points, the best other state lies 20 meV per Co or Ni atom higher. The list leaves out further states, from +84 up."]}}